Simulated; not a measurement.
{"formula": "CaY2Te4", "space_group": "Cmcm", "property": "orbital make-up of the electronic states", "method": {"name": "r²SCAN+rVV10, with Löwdin's projections of the states", "program": "our DFT code", "known_error": "In our tests on 61 crystals, our DFT code and VASP agreed within 0.05 eV on a centre and 1 point on a share nine times in ten, but another choice of orbitals often changes a share by 10 to 60% of itself, and typically moves a centre by 0.1 eV, or by 0.3 for an early metal's d and 0.7 for a metal's p."}, "notes": ["Our DFT code projects the states on free atoms' orbitals, made orthogonal by Löwdin's method, and our own script averages over energy, so counts and shares are approximate.", "A shell's centre is the mean energy of the middle 80% of its filled states, over all its element's atoms, and its marks are the means around their 10% and 90% points. Its count includes its share of the bonds, so a formally empty shell has one too.", "Energies are from the valence-band top, and states are counted down to −17 eV. A shell may have gaps between its marks, so its centre is a mean and needn't be a level. Weight in a distant band can pull a mark far out, and the centre too.", "The shares of the highest filled and the lowest empty state are means over any states that are degenerate with them. Those within 0.3 eV can differ, since a flatter band nearby can outweigh that state.", "The rest of the states lies in shells that aren't named, such as most elements' outer s, or in no orbital, as between the atoms. Most metals' empty p shells aren't projected on, so their neighbours' counts and shares take in part of that weight.", "The empty d shell of Ca is projected on for the shares, and not for the counts.", "The d shells of Ca and Y are wide enough to take in part of the neighbours' states, so their weight in the filled states can be too high.", "These states are calculated without spin–orbit coupling, which would split Te 5p.", "The remaining notes are on the crystal's structure and ground state.", "Without spin–orbit coupling, a narrow gap in r²SCAN+rVV10 of a compound of Sb, Te, Hg or Tl can be too wide as well as too narrow.", "With spin–orbit coupling a gap in r²SCAN+rVV10 is usually too narrow, so it needn't be nearer the real one than the gap without."], "caution": "The crystal's structure or ground state is in some doubt; see the notes after the results.", "structure": {"cell": {"a": 4.323, "b": 14.258, "c": 15.008}, "sites": [["Ca", "4c", 0, 0.1148, 0.25], ["Y", "8f", 0, 0.3653, 0.0699], ["Te", "4a", 0, 0, 0], ["Te", "4c", 0, 0.4572, 0.25], ["Te", "8f", 0, 0.276, 0.6194]], "relaxed_in": "r²SCAN+rVV10", "starting_structure": "a calculated one from the Alexandria database"}, "values": {"filled_shells": {"Y 4d": {"electrons_per_atom": 1.8, "centre_eV": null, "lower_mark_eV": null, "upper_mark_eV": -1.2}, "Te 5s": {"electrons_per_atom": 1.7, "centre_eV": -10.6, "lower_mark_eV": -11.1, "upper_mark_eV": -9.8}, "Te 5p": {"electrons_per_atom": 4.8, "centre_eV": -2.16, "lower_mark_eV": -3.6, "upper_mark_eV": -0.9}}, "shares_within_0.3_eV_of_the_valence_band_top_percent": {"Te 5p": 91, "Y 4d": 5, "Ca 3d": 1, "the rest": 2}, "shares_within_0.3_eV_of_the_conduction_band_bottom_percent": {"Y 4d": 79, "Te 5p": 10, "Ca 3d": 6, "Te 5s": 1, "the rest": 5}, "shares_of_the_highest_filled_state_percent": {"Te 5p": 95, "Ca 3d": 2, "Y 4d": 1, "the rest": 2}, "shares_of_the_lowest_empty_state_percent": {"Y 4d": 78, "Ca 3d": 9, "Te 5p": 8, "the rest": 5}}, "ground_state": {"method": "r²SCAN+rVV10", "program": "our DFT code", "energy_above_hull_meV_per_atom": 37, "magnetic_order": "none"}, "notes_on_the_results": {"notes": ["Part of Y 4d lies far down, among the s bands, which pull its lower mark down to −9.1 eV, and can pull its centre too, which comes out at −2.90 eV, so neither is given as a value.", "The remaining notes are on the crystal's structure and ground state.", "Another structure of this formula, one from the Materials Project in space group P2/m, lies 24 meV per atom below the crystal."]}, "run_times": {"this_property": ["Our DFT code, r²SCAN+rVV10 single point with density of states, 2 runs (14 atoms, 147 k-points, 784-point k-mesh for the density of states): 47 to 63 s each on 16 vCPUs (AMD EPYC).", "Of these, the runs added for the analysis of the shells (methods run: r²SCAN+rVV10) used 17 vCPU-minutes.", "Of these, the runs added for the analysis of the band edges (methods run: r²SCAN+rVV10) used 13 vCPU-minutes.", "A calculation may also rest on runs that weren't added for it."]}}